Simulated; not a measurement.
{"formula": "InTe", "space_group": "Fm-3m", "property": "the optical frequencies, with the atoms that move in each", "method": {"name": "lattice dynamics at Γ, starting from the crystal as relaxed in SCAN", "program": "VASP 6.6.1", "run_in": "SCAN", "as_run": ["VASP calculated the vibrations at Γ from displacements in SCAN, for the relaxed crystal."], "in_general": "The harmonic frequencies at the zone centre of the primitive cell are calculated in the ground state's own method and magnetic order, for a metal or an insulator. They leave out the longitudinal shift, anharmonicity and the rest of the zone, so they can't show that a crystal is stable. Against 15 or more crystals' measurements, r²SCAN's and HSE06's highest frequency was typically 2 or 3% off, more if soft. Our DFT code gives the force constants, or VASP the forces on displaced atoms, from which our own scripts take them. The scripts impose the crystal's symmetry and the acoustic sum rule, and find the modes."}, "notes": ["VASP calculated the vibrations at Γ from displacements in SCAN, for the relaxed crystal."], "values": {"lowest_optical_vibration_at_Γ_in_cm⁻¹": 83, "highest_vibration_at_Γ_without_the_longitudinal_shift_in_cm⁻¹": 83}, "structure": {"cell": {"a": 6.204}, "sites": [["In", "4a", 0, 0, 0], ["Te", "4b", 0.5, 0.5, 0.5]], "relaxed_in": "SCAN", "starting_structure": "a measured one from the Crystallography Open Database"}, "notes_on_the_results": {"notes": ["Optical vibrations at Γ in cm⁻¹: 83 (×3). Its kinetic energy is 53% In and 47% Te.", "Each element's frequency in cm⁻¹, if one of its atoms moved in every primitive cell, all in step, with the other atoms held, as a root mean square over sites and directions: In 60 and Te 57. The root mean square of all the frequencies at Γ, with the three acoustic ones as zero, is 59 cm⁻¹."]}, "run_times": {"this_calculation": ["VASP, SCAN forces in one displaced cell for Γ phonons, 4 runs (2 atoms, 15×15×15 k-mesh): 65 to 91 s each on 16 vCPUs, summing to 5.0 min."]}}